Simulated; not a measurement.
{"formula": "CaInSn4", "space_group": "Cmmm", "property": "Mössbauer parameters", "of": {"nucleus": "119Sn"}, "method": {"name": "r²SCAN", "program": "dft", "known_error": "In our tests its isomer shifts missed 27 measured ones by 0.12 mm/s on average, and its splittings were typically a quarter off, and too large for tin(II)."}, "notes": ["The parameters are for atoms at rest. Velocities are for the γ ray of 23.87 keV. The splitting has the sign of eQVzz, for the excited level's tabulated quadrupole moment Q of −132 mb (Stone, IAEA, INDC(NDS)-0833, 2021). A site's number counts its element's sites in the structure's order.", "The isomer shift is against CaSnO₃ or SnO₂, from the density at the nucleus by a straight line that is fitted to the measured shifts of 27 sites. How well it ranks similar crystals hasn't been tested.", "Spin–orbit coupling is left out, which can move the gradients at and beside In and Sn. In our tests it moved some heavy elements' by next to nothing, and Bi's in Bi₂Se₃ by over half.", "Where the asymmetry is near 1, the signs and Vzz's axis say little.", "The remaining notes are on the crystal's structure and ground state.", "r²SCAN puts grey tin, the reference for Sn, about 0.1 eV per atom too far below white tin, the metal (against the real difference in Mehl et al., arXiv:2010.07168). So a metal's formation energy can be about 0.1 eV too high for each Sn atom, as our fit to measured intermetallics also finds, with a wide scatter. That changes its energy above the hull only where elemental Sn is a competing phase."], "values": {"sites": {"Sn1": {"isomer_shift_mm_per_s": 2.67, "quadrupole_splitting_mm_per_s": -0.94, "Vzz_1e21_V_per_m2": 10.9, "asymmetry": 0.49, "Vzz_axis": "along c"}, "Sn2": {"isomer_shift_mm_per_s": 2.59, "quadrupole_splitting_mm_per_s": -0.73, "Vzz_1e21_V_per_m2": 7.97, "asymmetry": 0.82, "Vzz_axis": "along a"}}, "mean_isomer_shift_mm_per_s": 2.63}, "structure": {"cell": {"a": 5.033, "b": 12.241, "c": 5.325}, "sites": [["Ca", "2a", 0, 0, 0], ["In", "2c", 0.5, 0, 0.5], ["Sn", "4i", 0, 0.3175, 0], ["Sn", "4j", 0, 0.1735, 0.5]], "relaxed_in": "r²SCAN", "starting_structure": "a calculated one from the Alexandria database"}, "ground_state": {"method": "r²SCAN", "program": "dft", "energy_above_hull_meV_per_atom": 172, "magnetic_order": "none"}, "notes_on_the_results": {"notes": ["By Löwdin's projections, Sn1's valence shell holds 1.58 s and 2.44 p electrons, of which the p orbital along the axis of Vzz holds 0.72 electrons, and the two across it 0.86 each on average; Sn2's valence shell holds 1.57 s and 2.50 p electrons, of which the p orbital along the axis of Vzz holds 0.76 electrons, and the two across it 0.87 each on average. These counts move charge from anions to cations, so they compare only between sites with like neighbours, and to about 0.03 electron. In our tests an imbalance of under 0.2 electron followed the gradient poorly. In a few test crystals an s electron was worth about +3.6 mm/s of shift, and a p electron −0.4."]}, "run_times": {"this_property": ["r²SCAN single point with electric field gradients, 2 runs (6 atoms): 15 s (1,280 k-points) and 26 s (2,352 k-points) on 16 vCPUs (Intel Xeon).", "r²SCAN single point (6 atoms, 560 k-points): 14 s on 4 vCPUs (AMD EPYC).", "Together these used 12 vCPU-minutes."]}}